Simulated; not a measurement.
{"formula": "Ba3Sc2TeO9", "space_group": "P6_3mc", "property": "Seebeck coefficient against doping and temperature", "of": {"carriers": "holes"}, "method": {"name": "Boltzmann equation at a constant relaxation time, on r²SCAN's bands with spin–orbit coupling", "program": "The DFT code and BoltzTraP2 26.3.1", "known_error": "In our only tests with gaps over 1 eV in r²SCAN, on three oxides and TiCoSb, whose gaps reach 2.2 eV, it fell short of all 14 measured coefficients, typically by a third. Our checks add no k-points between the lines that a note describes, so a value can occasionally be off by several times what they show, above all where many bands cross near an edge, as in a supercell."}, "notes": ["Each mass is that of one parabolic band with as many holes and the same conductivity or Seebeck coefficient.", "The values without an axis are for grains of all orientations side by side.", "While one sign of carrier conducts, the coefficient depends on how the relaxation time changes with energy, and not on its length. The second set of values has scattering in proportion to the density of states, which in doped crystals missed measurements by more, nearly always falling short, and sometimes had the wrong sign.", "Doping only moves the Fermi level in the static crystal's bands, which is crude at 10²¹ per cm³. Phonon drag and polarons are left out, and whether the crystal can be so doped or so heated isn't calculated.", "The remaining notes are on the crystal's structure and ground state.", "The gap in r²SCAN is typically 20 to 30% too narrow, by our tests."], "caution": "Some of these results are doubtful; see the notes after them.", "values": {"net_doping_per_cm3": [1e+18, 1e+19, 1e+20, 1e+21], "seebeck_coefficient_microvolt_per_K": {"300 K": [609, 413, 235, 122], "600 K": [766, 568, 374, 200], "900 K": [828, 630, 433, 242]}, "seebeck_coefficient_with_scattering_by_density_of_states_microvolt_per_K": {"300 K": [504, 308, 124, 16], "600 K": [643, 445, 252, 97], "900 K": [730, 532, 336, 161]}, "seebeck_coefficient_by_axis_microvolt_per_K": {"a": {"300 K": [609, 414, 236, 128], "600 K": [771, 573, 379, 205], "900 K": [831, 633, 435, 244]}, "c": {"300 K": [null, null, null, null], "600 K": [null, null, null, null], "900 K": [null, null, null, null]}}, "conductivity_over_relaxation_time_1e18_per_ohm_m_s": {"300 K": [0.011, 0.11, 1.0, 7.1], "600 K": [0.0069, 0.069, 0.67, 5.8], "900 K": [0.0054, 0.054, 0.53, 5.0]}, "conductivity_over_relaxation_time_by_axis_1e18_per_ohm_m_s": {"a": {"300 K": [0.014, 0.14, 1.3, 8.9], "600 K": [0.0087, 0.087, 0.85, 7.5], "900 K": [0.0069, 0.069, 0.69, 6.5]}, "c": {"300 K": [null, null, null, null], "600 K": [null, null, null, null], "900 K": [null, null, null, null]}}, "fermi_level_below_the_valence_band_top_eV": {"300 K": [-0.11, -0.05, 0.01, 0.1], "600 K": [-0.32, -0.2, -0.08, 0.06], "900 K": [-0.55, -0.37, -0.19, 0.0]}, "conductivity_mass_in_electron_masses": {"300 K": [2.5, 2.5, 2.8, 4.0], "600 K": [4.1, 4.1, 4.2, 4.8], "900 K": [5.2, 5.3, 5.3, 5.7]}, "seebeck_mass_in_electron_masses": {"300 K": [2.5, 2.5, 2.8, 4.6], "600 K": [4.1, 4.1, 4.2, 4.8], "900 K": [4.5, 4.5, 4.5, 4.6]}, "highest_power_factor_over_relaxation_time_1e10_W_per_m_K2_s": {"300 K": 10, "600 K": 23, "900 K": 29}, "doping_at_that_power_factor_per_cm3": {"300 K": 1e+21, "600 K": 1e+21, "900 K": 1e+21}, "seebeck_coefficient_at_that_power_factor_microvolt_per_K": {"300 K": 122, "600 K": 200, "900 K": 242}, "gap_of_these_bands_eV": 3.98}, "structure": {"cell": {"a": 5.89, "c": 14.598}, "sites": [["Ba", "2a", 0, 0, 0], ["Ba", "2b", "1/3", "2/3", 0.1515], ["Ba", "2b", "1/3", "2/3", 0.836], ["Sc", "2a", 0, 0, 0.2405], ["Sc", "2b", "1/3", "2/3", 0.5986], ["Te", "2b", "1/3", "2/3", 0.4018], ["O", "6c", 0.1631, 0.8369, 0.6629], ["O", "6c", 0.1765, 0.8235, 0.3286], ["O", "6c", 0.4838, 0.5162, 0.4839]], "relaxed_in": "r²SCAN", "starting_structure": "a guess, made by putting other elements into another crystal's structure, and relaxing or resizing it with learned potentials"}, "ground_state": {"method": "r²SCAN", "program": "dft", "energy_above_hull_meV_per_atom": 0, "magnetic_order": "none"}, "notes_on_the_results": {"notes": ["The bands have a gap of 3.98 eV, against a gap of 3.98 eV without spin–orbit coupling.", "The sums count the calculated bands' states within 1.2 eV of the band edges, with BoltzTraP2's limit on the Fermi function's argument (fd._FD_XMAX) set to 60. For the second set, our script finds the mean squared velocity at each energy in bins of 0.005 meV, on up to eight randomly shifted k-meshes.", "BoltzTraP2 interpolated the bands from 63 k-points that symmetry leaves distinct, and misses further points near the edges by about 2 meV. The crystal's lattice planes lie up to 14.6 Å apart, so each k-point near a band edge was put on a line of 12 across the zone, at right angles to those planes. As a check, the sums were repeated with lines of half as many, and with a Fourier series that is smoother from one line to the next, each time with other random shifts. That changes the given tables of Seebeck coefficients and conductivities by 5% or less, with a coefficient's size taken as at least 86 μV/K and at most 500. Any that it changes by over 5%, or doesn't give, is null, as is an axis's coefficient wherever its conductivity is. So is any mass or power factor that rests on one, or itself changes by over 10%, or whose best doping isn't settled.", "The highest power factor is sought among the dopings of 10¹⁷ to 10²¹ per cm³ that give the coefficient the carriers' own sign, and leave the Fermi level within 0.5 eV of the gap. At 300, 600 and 900 K it is still rising at one of those limits."]}, "run_times": {"this_property": ["r²SCAN+SOC single point with band energies, 2 runs (30 atoms, 32 k-points): 1.8 min (bands at 27 k-points) and 2.0 min (bands at 16 k-points) on 16 vCPUs (Intel Xeon).", "r²SCAN+SOC single point with band energies (30 atoms, 32 k-points, bands at 50 k-points): 6.2 min on 16 vCPUs (Intel Xeon).", "BoltzTraP2, band interpolation and Boltzmann transport, 3 runs (30 atoms, 50 bands): from 36 s (36 irreducible k-points) to 38 s (63 irreducible k-points) on 4 vCPUs (AMD EPYC), summing to 1.9 min.", "Together these used 2.8 vCPU-hours."]}}